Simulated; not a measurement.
{"formula": "C12H10Dy2O16", "space_group": "P-1", "property": "band gap under pressure", "method": {"name": "r²SCAN+rVV10, from cells of slightly less and more volume with the shape and atoms relaxed, at 0 K", "program": "our DFT code", "known_error": "In our tests of r²SCAN on nine mostly stiff crystals without moments, the gap's dE/d ln V was on average 1.0 eV from the measured one and its dE/dP 7 meV per GPa, though a soft crystal's error per GPa can be many times that; none of those tests used our PAW files with 4f in the core."}, "notes": ["With 4f held in the core, the band edges are those of the other electrons, and the real crystal may have a 4f level between them.", "The remaining notes are on the crystal's structure and ground state.", "Dy is calculated as trivalent, with its 4f electrons held in the core, so their moment and levels are left out. Its PAW file is pslibrary's, regenerated with an added f projector that was set by agreement with VASP.", "The gap in r²SCAN+rVV10 is usually too narrow, but the 4f levels that are left out, above all Pr's and Tb's, can really lie inside a wide gap, and make the real one narrower still."], "caution": "Some of these results are doubtful; see the notes after them.", "values": {"gap_slope_with_pressure_meV_per_GPa": null, "gap_slope_with_log_volume_eV": null, "least_direct_gap_slope_with_log_volume_eV": 0.13, "hydrostatic_bulk_modulus_GPa": 37.1}, "structure": {"cell": {"a": 6.016, "b": 8.541, "c": 8.862, "alpha": 110.51, "beta": 111.39, "gamma": 90.85}, "sites": [["Dy", "2i", 0.1937, 0.1473, 0.314], ["H", "2i", 0.0155, 0.1622, 0.6003], ["H", "2i", 0.1723, 0.7747, 0.5361], ["H", "2i", 0.2856, 0.8645, 0.9704], ["H", "2i", 0.2493, 0.5187, 0.171], ["H", "2i", 0.3121, 0.7765, 0.7881], ["C", "2i", 0.1808, 0.2061, 0.9361], ["C", "2i", 0.3519, 0.3555, 0.97], ["C", "2i", 0.3624, 0.5109, 0.0979], ["C", "2i", 0.3874, 0.5356, 0.51], ["C", "2i", 0.4919, 0.3439, 0.8714], ["C", "2i", 0.493, 0.8212, 0.2594], ["O", "2i", 0.0226, 0.8227, 0.5106], ["O", "2i", 0.041, 0.1212, 0.7787], ["O", "2i", 0.1802, 0.173, 0.0627], ["O", "2i", 0.1996, 0.8183, 0.8425], ["O", "2i", 0.1909, 0.4385, 0.4275], ["O", "2i", 0.4159, 0.9357, 0.2031], ["O", "2i", 0.4566, 0.1685, 0.5872], ["O", "2i", 0.4245, 0.6904, 0.609]], "relaxed_in": "r²SCAN+rVV10", "starting_structure": "a measured one from the Crystallography Open Database"}, "ground_state": {"method": "r²SCAN+rVV10", "program": "our DFT code", "energy_above_hull_meV_per_atom": 85, "band_gap_eV": 3.63, "magnetic_order_without_4f_moments": "none"}, "notes_on_the_results": {"notes": ["With 2% less and more volume (steps of 0.02 in ln V), and the shape and atoms relaxed, the pressure changes by +0.78 and −0.71 GPa, which is a bulk modulus of 37.1 GPa. Each 1% of volume changes a by 0.67%, b by 0.21% and c by 0.04%, and the angles too.", "The r²SCAN+rVV10 gap changes by −30 meV when squeezed and by +18 meV when stretched. Those make no single slope. The squeezed side alone gives a dE/d ln V of 1.52 eV and the stretched side 0.90, and neither counts as a result.", "The least direct gap changes by −1 meV when squeezed and by +4 meV when stretched, so its dE/d ln V is 0.13 eV and its dE/dP is −3.6 meV per GPa. The two sides differ, so that slope is rough.", "A slope of under 1 eV in the volume is within the method's error, so even its sign is unsure."]}, "run_times": {"this_property": ["Our DFT code, r²SCAN+rVV10 relaxation in a fixed cell, 11 runs (40 atoms, 120 k-points): from 41 s (5 steps) to 81 s (8 steps) on 16 vCPUs (AMD EPYC), summing to 11 min.", "Our DFT code, r²SCAN+rVV10 single point with band energies, 3 runs (40 atoms, 36 k-points, bands at 77 k-points): 16 to 18 s each on 16 vCPUs (AMD EPYC), summing to 51 s.", "Together these used 3.2 vCPU-hours."]}}